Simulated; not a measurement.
{"formula": "Cr2SnTeO8", "space_group": "Cmmm", "property": "refractive index and optical absorption", "method": {"name": "r²SCAN+U by independent particles, moved to HSE06's gap, without excitons, local fields, phonons or spin–orbit coupling", "program": "dft", "known_error": "We have no test on magnets, and in our tests on 54 other crystals with direct gaps over 1.2 eV, it missed the refractive index measured below the gap by 3% on average."}, "notes": ["In a magnet one shift for all transitions is crude, and those within an ion's own shell, which colour many such crystals, are missing. If p, d or f levels of Te form a band edge, spin–orbit coupling mixes them, which can brighten a weak or forbidden transition, though not one that parity forbids, and can shrink the spread between polarisations.", "The onsets share the error of HSE06's gap. In our tests on 44 magnetic insulators of 3d metals, HSE06 missed the measured gap, mostly an edge of absorption, by 0.7 eV on average, and was usually too wide.", "The remaining notes are on the crystal's structure and ground state.", "In our tests on oxides, the gap in r²SCAN with a U missed measured ones by 0.5 eV on average, and was about as often too wide as too narrow.", "r²SCAN+U can choose the wrong magnetic order, or give one to a crystal that really has none."], "caution": "Some of these results are doubtful; see the notes after them.", "structure": {"cell": {"a": 6.409, "b": 6.563, "c": 6.199}, "sites": [["Cr", "4k", 0, 0, 0.2492], ["Sn", "2b", 0.5, 0, 0], ["Te", "2c", 0.5, 0, 0.5], ["O", "4g", 0.1885, 0, 0], ["O", "4h", 0.2008, 0, 0.5], ["O", "8n", 0, 0.3051, 0.2651]], "relaxed_in": "r²SCAN+U (U = 1 eV on Cr)", "starting_structure": "a calculated one from the Alexandria database"}, "values": {"refractive_index_at_long_wavelengths": 2.06, "electronic_permittivity": 4.23, "refractive_index_at_589_nm": 2.1, "refractive_index_at_589_nm_by_polarisation": {"along a": 2.1, "along b": 2.03, "along c": 2.18}, "birefringence_at_long_wavelengths": 0.15, "birefringence_at_589_nm": 0.157, "abbe_number": 30, "onset_of_direct_absorption_at_1_per_μm_eV": 3.92, "onset_above_band_gap_eV": 1.16, "onset_of_direct_absorption_at_10_per_μm_eV": 4.86, "direct_absorption_at_589_nm_per_μm": 0, "efficiency_of_an_ideal_solar_cell_0.5_μm_thick_by_direct_absorption_percent": 0.7}, "ground_state": {"method": "r²SCAN+U", "program": "dft", "energy_above_hull_meV_per_atom": 44, "magnetic_order": "antiferromagnetic"}, "notes_on_the_results": {"notes": ["Every transition is moved up by 1.32 eV, which makes the least direct gap 2.80 eV, as in HSE06. The band gap in HSE06 is 2.75 eV, and without phonons nothing is absorbed between the two.", "The transition across r²SCAN+U's least direct gap is forbidden or nearly so: its Kane energy 2|p|²/m is under 0.01 eV. The first transition at that point whose mean Kane energy is 1 eV or more lies 2.64 eV higher.", "Direct absorption that is under 1 per μm, but can still matter in a thick piece, begins at the least direct gap of 2.80 eV.", "Some polarisation reaches 1 per μm at 3.66 eV, and at 3.99 eV all of them do, a spread of 0.33 eV. By axis, it is first reached at 3.96 eV along a, 3.66 eV along b and 3.98 eV along c. In between, the strongest absorption falls back to 1.6 per μm, at 3.93 eV.", "Up to 10 eV, the mean ε₂, smoothed, has a peak of 5.7 at 7.6 eV.", "Sunlight (AM1.5G) offers 3.5 mA/cm² above the band gap of 2.75 eV, of which a film 500 nm thick on a mirror, with no reflection at its front, absorbs 0.3. With only the radiative loss of a perfect absorber with that gap, a film's efficiency would be 0.7%.", "The order of its spins splits polarisations that the given structure makes alike, so the spread of the onsets is unsure, and the birefringence may owe something to that order."]}, "run_times": {"this_property": ["HSE06 single point with band energies (24 atoms, 30 k-points, bands at 5 k-points, spin-polarised): 43 s on 16 vCPUs (AMD EPYC).", "r²SCAN+U single point with independent-particle optics, 2 runs (24 atoms, 150 k-points, spin-polarised): 28 s (1 k-point for the optics, 50 empty bands) and 22 min (82 empty bands) on 16 vCPUs (AMD EPYC).", "Together these used 6.1 vCPU-hours."]}}